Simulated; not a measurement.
{"series": "Ions by the loss of H from PdHX, in the gas", "what_changes": "the ligand X", "about": "These values are gathered from the members' own records, and the series may have further members that aren't given here. A pair of members is compared in the methods that have both. The methods disagree on it if two put it in opposite orders, each by more than any stated margin, and it's otherwise too close to tell if one is within that margin. Signs are counted likewise. A percentage is null where the mean size is within the margin. Agreement between methods doesn't show that they're right.", "quantities": [{"quantity": "the threshold at 0 K of dissociative attachment, with the electron on what is lost, in eV", "methods_and_checks": ["A threshold is the least energy that an electron has to bring for the parts at rest, with no barrier or resonance calculated, and a negative one means that the step gives out energy. Single points in PySCF, in a triple-zeta basis with diffuse functions (quadruple zeta for CCSD(T)), on ωB97X-D3(BJ) structures, with a shared spin–orbit shift and, unless the value is vertical, zero-point energy. A member may never have been made. Each ion has the lowest form that any start reached. Other isomers weren't searched for, and may lie lower. Thresholds of attachment aren't checked against measurements."], "members": [{"member": "e⁻ + PdCpH → PdCp + H⁻ (X = Cp)", "note": "PdCp keeps 1 imaginary mode, of up to 122i cm⁻¹, which pushing the atoms that way didn't remove.", "ωB97M-V": 1.57, "PBE0-D3(BJ)": 1.8, "r²SCAN-D4": 1.95, "B2GP-PLYP-D3(BJ)": 2.05, "CCSD(T)": 1.86}, {"member": "e⁻ + Pd(allyl)H → Pd(allyl) + H⁻ (X = allyl, allyl)", "ωB97M-V": 1.91, "PBE0-D3(BJ)": 2.07, "r²SCAN-D4": 2.18, "B2GP-PLYP-D3(BJ)": 2.23, "CCSD(T)": 2.16}, {"member": "e⁻ + PdH2 → PdH + H⁻ (X = H)", "note": "One start of PdH2 rearranged or fell apart, and ended 1.8 eV lower in the search's def2-SVP. The values are for the intact form.", "ωB97M-V": 0.32, "PBE0-D3(BJ)": 0.54, "r²SCAN-D4": 0.67, "B2GP-PLYP-D3(BJ)": 0.55, "CCSD(T)": 0.36}, {"member": "e⁻ + PdH(acac) → Pd(acac) + H⁻ (X = acac, acetylacetonato)", "ωB97M-V": 1.4, "PBE0-D3(BJ)": 1.57, "r²SCAN-D4": 1.71, "B2GP-PLYP-D3(BJ)": 1.71}, {"member": "e⁻ + PdH(hfac) → Pd(hfac) + H⁻ (X = hfac, hexafluoroacetylacetonato)", "ωB97M-V": 1.3, "PBE0-D3(BJ)": 1.46, "r²SCAN-D4": 1.6, "B2GP-PLYP-D3(BJ)": 1.6}], "agreement": {"margin": 0.05, "all methods": {"on_each_member's_sign": {"agree": 5, "disagree": 0}, "on_each_pair's_order": {"agree": 10, "disagree": 0}}, "PBE0-D3(BJ) against ωB97M-V": {"on_each_member's_sign": {"agree": 5, "disagree": 0}, "on_each_pair's_order": {"agree": 10, "disagree": 0}, "mean_difference": 0.188, "mean_absolute_difference_as_percent_of_the_mean_size": 14.5, "mean_absolute_difference_in_changes_between_members_as_percent_of_their_mean_size": 5.8}, "r²SCAN-D4 against ωB97M-V": {"on_each_member's_sign": {"agree": 5, "disagree": 0}, "on_each_pair's_order": {"agree": 10, "disagree": 0}, "mean_difference": 0.322, "mean_absolute_difference_as_percent_of_the_mean_size": 24.8, "mean_absolute_difference_in_changes_between_members_as_percent_of_their_mean_size": 7.8}, "B2GP-PLYP-D3(BJ) against ωB97M-V": {"on_each_member's_sign": {"agree": 5, "disagree": 0}, "on_each_pair's_order": {"agree": 10, "disagree": 0}, "mean_difference": 0.328, "mean_absolute_difference_as_percent_of_the_mean_size": 25.2, "mean_absolute_difference_in_changes_between_members_as_percent_of_their_mean_size": 15.1}, "CCSD(T) against ωB97M-V": {"on_each_member's_sign": {"agree": 3, "disagree": 0}, "on_each_pair's_order": {"agree": 3, "disagree": 0}, "mean_difference": 0.193, "mean_absolute_difference_as_percent_of_the_mean_size": 15.3, "mean_absolute_difference_in_changes_between_members_as_percent_of_their_mean_size": 15.7}}}, {"quantity": "the threshold at 0 K of dissociative ionisation, in eV", "methods_and_checks": ["A threshold is the least energy that an electron has to bring for the parts at rest, with no barrier or resonance calculated, and a negative one means that the step gives out energy. Single points in PySCF, in a triple-zeta basis with diffuse functions (quadruple zeta for CCSD(T)), on ωB97X-D3(BJ) structures, with a shared spin–orbit shift and, unless the value is vertical, zero-point energy. A member may never have been made. Each ion has the lowest form that any start reached. Other isomers weren't searched for, and may lie lower. The check that follows covers only the members that are marked as within it. On 16 measured thresholds of dissociative ionisation (of halomethanes, three hydrides and three carbonyls), ωB97M-V is off by a mean of 0.25 eV (2.1%), which passes the limit of 3% that was set beforehand, as do its trends."], "members": [{"member": "e⁻ + PdCpH → PdCp⁺ + H + 2 e⁻ (X = Cp)", "ωB97M-V": 9.31, "PBE0-D3(BJ)": 9.21, "r²SCAN-D4": 9.34, "B2GP-PLYP-D3(BJ)": 9.31, "CCSD(T)": 9.52}, {"member": "e⁻ + Pd(allyl)H → Pd(allyl)⁺ + H + 2 e⁻ (X = allyl, allyl)", "ωB97M-V": 9.0, "PBE0-D3(BJ)": 9.01, "r²SCAN-D4": 9.22, "B2GP-PLYP-D3(BJ)": 8.97, "CCSD(T)": 9.12}, {"member": "e⁻ + PdH2 → PdH⁺ + H + 2 e⁻ (X = H)", "note": "One start of PdH2 rearranged or fell apart, and ended 1.8 eV lower in the search's def2-SVP. The values are for the intact form.", "ωB97M-V": 9.62, "PBE0-D3(BJ)": 9.86, "r²SCAN-D4": 10.21, "B2GP-PLYP-D3(BJ)": 9.66, "CCSD(T)": 9.59}, {"member": "e⁻ + PdH(acac) → Pd(acac)⁺ + H + 2 e⁻ (X = acac, acetylacetonato)", "ωB97M-V": 9.82, "PBE0-D3(BJ)": 9.62, "r²SCAN-D4": 9.62, "B2GP-PLYP-D3(BJ)": 9.74}, {"member": "e⁻ + PdH(hfac) → Pd(hfac)⁺ + H + 2 e⁻ (X = hfac, hexafluoroacetylacetonato)", "ωB97M-V": 10.97, "PBE0-D3(BJ)": 10.73, "r²SCAN-D4": 10.68, "B2GP-PLYP-D3(BJ)": 10.94}], "agreement": {"margin": 0.05, "all methods": {"on_each_member's_sign": {"agree": 5, "disagree": 0}, "on_each_pair's_order": {"agree": 9, "disagree": 1}}, "PBE0-D3(BJ) against ωB97M-V": {"on_each_member's_sign": {"agree": 5, "disagree": 0}, "on_each_pair's_order": {"agree": 9, "disagree": 1}, "mean_difference": -0.058, "mean_absolute_difference_as_percent_of_the_mean_size": 1.6, "mean_absolute_difference_in_changes_between_members_as_percent_of_their_mean_size": 26.3}, "r²SCAN-D4 against ωB97M-V": {"on_each_member's_sign": {"agree": 5, "disagree": 0}, "on_each_pair's_order": {"agree": 9, "disagree": 1}, "mean_difference": 0.07, "mean_absolute_difference_as_percent_of_the_mean_size": 2.7, "mean_absolute_difference_in_changes_between_members_as_percent_of_their_mean_size": 49.0}, "B2GP-PLYP-D3(BJ) against ωB97M-V": {"on_each_member's_sign": {"agree": 5, "disagree": 0}, "on_each_pair's_order": {"agree": 10, "disagree": 0}, "mean_difference": -0.02, "mean_absolute_difference_as_percent_of_the_mean_size": 0.4, "mean_absolute_difference_in_changes_between_members_as_percent_of_their_mean_size": 6.1}, "CCSD(T) against ωB97M-V": {"on_each_member's_sign": {"agree": 3, "disagree": 0}, "on_each_pair's_order": {"agree": 3, "disagree": 0}, "mean_difference": 0.1, "mean_absolute_difference_as_percent_of_the_mean_size": 1.3, "mean_absolute_difference_in_changes_between_members_as_percent_of_their_mean_size": 38.7}}}, {"quantity": "the threshold at 0 K of dissociative attachment, with the electron on what remains, in eV", "methods_and_checks": ["A threshold is the least energy that an electron has to bring for the parts at rest, with no barrier or resonance calculated, and a negative one means that the step gives out energy. Single points in PySCF, in a triple-zeta basis with diffuse functions (quadruple zeta for CCSD(T)), on ωB97X-D3(BJ) structures, with a shared spin–orbit shift and, unless the value is vertical, zero-point energy. A member may never have been made. Each ion has the lowest form that any start reached. Other isomers weren't searched for, and may lie lower. Thresholds of attachment aren't checked against measurements."], "members": [{"member": "e⁻ + PdCpH → PdCp⁻ (rearranged) + H (X = Cp)", "note": "PdCp⁻ has 2 stretched or broken Pd–C bonds (3.37 Å). So this value isn't comparable with an intact ion's.", "ωB97M-V": 1.12, "PBE0-D3(BJ)": 1.09, "r²SCAN-D4": 1.27, "B2GP-PLYP-D3(BJ)": 1.04, "CCSD(T)": 1.21}, {"member": "e⁻ + Pd(allyl)H → Pd(allyl)⁻ (rearranged) + H (X = allyl, allyl)", "note": "Pd(allyl)⁻ has 1 stretched or broken Pd–C bond (3.87 Å). So this value isn't comparable with an intact ion's.", "ωB97M-V": 1.88, "PBE0-D3(BJ)": 1.75, "r²SCAN-D4": 1.88, "B2GP-PLYP-D3(BJ)": 1.69, "CCSD(T)": 1.79}, {"member": "e⁻ + PdH2 → PdH⁻ + H (X = H)", "note": "One start of PdH2 rearranged or fell apart, and ended 1.8 eV lower in the search's def2-SVP. The values are for the intact form.", "ωB97M-V": 0.08, "PBE0-D3(BJ)": -0.01, "r²SCAN-D4": 0.06, "B2GP-PLYP-D3(BJ)": -0.26, "CCSD(T)": -0.24}, {"member": "e⁻ + PdH(acac) → Pd(acac)⁻ + H (X = acac, acetylacetonato)", "ωB97M-V": 1.34, "PBE0-D3(BJ)": 1.46, "r²SCAN-D4": 1.78, "B2GP-PLYP-D3(BJ)": 1.29}, {"member": "e⁻ + PdH(hfac) → Pd(hfac)⁻ + H (X = hfac, hexafluoroacetylacetonato)", "ωB97M-V": 0.27, "PBE0-D3(BJ)": 0.32, "r²SCAN-D4": 0.58, "B2GP-PLYP-D3(BJ)": 0.18}], "agreement": {"margin": 0.05, "all methods": {"on_each_member's_sign": {"agree": 4, "disagree": 1}, "on_each_pair's_order": {"agree": 10, "disagree": 0}}, "PBE0-D3(BJ) against ωB97M-V": {"on_each_member's_sign": {"agree": 4, "disagree": 0, "too_close_to_tell": 1}, "on_each_pair's_order": {"agree": 10, "disagree": 0}, "mean_difference": -0.016, "mean_absolute_difference_as_percent_of_the_mean_size": 9.0, "mean_absolute_difference_in_changes_between_members_as_percent_of_their_mean_size": 13.7}, "r²SCAN-D4 against ωB97M-V": {"on_each_member's_sign": {"agree": 5, "disagree": 0}, "on_each_pair's_order": {"agree": 10, "disagree": 0}, "mean_difference": 0.176, "mean_absolute_difference_as_percent_of_the_mean_size": 19.6, "mean_absolute_difference_in_changes_between_members_as_percent_of_their_mean_size": 26.3}, "B2GP-PLYP-D3(BJ) against ωB97M-V": {"on_each_member's_sign": {"agree": 4, "disagree": 1}, "on_each_pair's_order": {"agree": 10, "disagree": 0}, "mean_difference": -0.15, "mean_absolute_difference_as_percent_of_the_mean_size": 16.0, "mean_absolute_difference_in_changes_between_members_as_percent_of_their_mean_size": 14.8}, "CCSD(T) against ωB97M-V": {"on_each_member's_sign": {"agree": 2, "disagree": 1}, "on_each_pair's_order": {"agree": 3, "disagree": 0}, "mean_difference": -0.107, "mean_absolute_difference_as_percent_of_the_mean_size": 16.2, "mean_absolute_difference_in_changes_between_members_as_percent_of_their_mean_size": 22.8}}}]}